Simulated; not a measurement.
{"formula": "K2ZnPu3O12", "space_group": "P-1", "property": "effective masses", "method": {"name": "r²SCAN without spin–orbit coupling or phonons, as the bare bands' conductivity masses, averaged over each edge's carriers at 300 K", "program": "The DFT code and BoltzTraP2 26.3.1"}, "notes": ["A carrier's mass is the harmonic mean over directions.", "The distance to the next band is the least at one k-point, among the states within 0.1 eV of the edge.", "A density-of-states mass is that of one band with both spins which would hold as many carriers.", "The moments are held in their order, which a real crystal may have lost at 300 K. Another order, even of nearly the same energy, can halve or double a heavy mass.", "Values are capped at 50 mₑ. A heavier mass is only rough, and the interpolation's noise can make it far too light.", "In reality an actinide's 5f bands are much changed by spin–orbit coupling and by correlation, which are left out, so the figures for any edge that is made of them are only a rough guide.", "Coordinates of k are in the reciprocal axes of the conventional cell.", "The remaining notes are on the crystal's structure and ground state.", "A partly filled 5f shell has several states in r²SCAN, and a calculation can end in one that is up to 0.1 eV per atom above the lowest, with another gap and another ranking of the magnetic orders. An order of the 5f electrons can distort a crystal far more here than it really does: in our tests it strained a cubic one by 3.5%.", "r²SCAN puts the filled 5f levels of plutonium too high and the empty ones too low, so the real gap may be much wider than r²SCAN's, as it was by 1.5 to 2 eV in our tests of three dioxides.", "With spin–orbit coupling a gap in r²SCAN is usually too narrow, so it needn't be nearer the real one than the gap without.", "r²SCAN can choose the wrong magnetic order, or give one to a crystal that really has none."], "caution": "Some of these results are doubtful; see the notes after them.", "values": {"electron_mass_mₑ": 7.2, "electron_masses_by_direction_mₑ": {"at 9° from [01−1]": 3.0, "at 21° from [1−10]": 12, "at 2° from [111]": "over 50"}, "electron_density_of_states_mass_mₑ": 6.9, "effective_density_of_conduction_states_at_300_K_per_cm3": 4.5e+20, "conduction_bottom_at": "zone-boundary point k = (0.5, 0, 0)", "distance_to_the_next_conduction_band_of_its_spin_eV": 0.11, "distance_to_the_conduction_bottom_of_the_other_spin_eV": 0.07, "hole_mass_mₑ": 25, "hole_masses_by_direction_mₑ": {"at 11° from [10−1]": 12, "at 19° from [1−11]": "over 50", "at 17° from [111]": "over 50"}, "hole_density_of_states_mass_mₑ": 10, "effective_density_of_valence_states_at_300_K_per_cm3": 8.4e+20, "valence_top_at": "zone-boundary point k = (0.5, 0.5, 0)", "distance_to_the_next_valence_band_of_its_spin_eV": 0.6, "distance_to_the_valence_top_of_the_other_spin_eV": 0.69}, "structure": {"cell": {"a": 7.275, "b": 7.365, "c": 7.45, "alpha": 64.42, "beta": 64.56, "gamma": 64.97}, "sites": [["K", "2i", 0.498, 0.6699, 0.6908], ["Zn", "1a", 0, 0, 0], ["Pu", "1b", 0, 0, 0.5], ["Pu", "1c", 0, 0.5, 0], ["Pu", "1d", 0.5, 0, 0], ["O", "2i", 0.0522, 0.0638, 0.6843], ["O", "2i", 0.0705, 0.6638, 0.703], ["O", "2i", 0.073, 0.6829, 0.0519], ["O", "2i", 0.3011, 0.9378, 0.3497], ["O", "2i", 0.3174, 0.9517, 0.9235], ["O", "2i", 0.3355, 0.3137, 0.9401]], "relaxed_in": "r²SCAN", "starting_structure": "a calculated one from the Alexandria database"}, "ground_state": {"method": "r²SCAN", "program": "dft", "energy_above_hull_meV_per_atom": 89, "magnetic_order": "ferrimagnetic"}, "notes_on_the_results": {"notes": ["Electrons, whose edge lies at the zone-boundary point k = (0.5, 0, 0): 3.03 mₑ at 9° from [01−1], 12.0 at 21° from [1−10] and 250 at 2° from [111], with a harmonic mean of 7.18. Their density-of-states mass, that of one band with both spins which would hold as many carriers as all their valleys do, is 6.88 mₑ. At the edge's own wavevector, the next band of its spin lies 0.30 eV higher. Among the states within 0.1 eV of the edge, that vertical distance falls to about 0.11 eV. The other spin's edge lies about 0.07 eV higher.", "Holes, whose edge lies at the zone-boundary point k = (0.5, 0.5, 0): 11.8 mₑ at 11° from [10−1], 52 at 19° from [1−11] and 63 at 17° from [111], with a harmonic mean of 25.1. Their density-of-states mass, that of one band with both spins which would hold as many carriers as all their valleys do, is 10.4 mₑ. At the edge's own wavevector, the next band of its spin lies 0.67 eV lower. Among the states within 0.1 eV of the edge, that vertical distance falls to about 0.60 eV. The other spin's edge lies about 0.69 eV lower.", "HSE06 puts the conduction bottom at zone-boundary point k = (0.5, 0.5, 0.5), so the electrons' masses may differ from these.", "HSE06 puts the valence top at zone-boundary point k = (0.5, 0.5, 0.5), so the holes' masses may differ from these.", "The gap of these bands, 0.91 eV, is well under HSE06's, 2.46, so their edges may be other states than the real ones, or have other shapes.", "The remaining notes are on the crystal's structure and ground state.", "The crystal's relaxation began in space group R-3m with 18 atoms in the primitive cell, and didn't keep that symmetry.", "The ground state's moments on plutonium are the spins alone, without the orbital moments that spin–orbit coupling brings. The real moments on plutonium, and their order, may be quite different, or they may vanish.", "Against the structure on which the magnetic orders were first compared, the lowest one's relaxation strains the crystal by up to 1.7% and shifts atoms by up to 0.83 Å."], "on_the_method": {"known_error": "We have no test on magnets or on bands as narrow as its electrons' and holes', whose masses depend strongly on the functional, and whose real carriers often hop as small polarons."}}, "run_times": {"this_property": ["r²SCAN single point with band energies, 5 runs (18 atoms, 5×5×5 k-mesh, spin-polarised): from 2.6 min (bands at 1 k-point) to 8.0 min (bands at 320 k-points) on 16 vCPUs (Intel Xeon), summing to 23 min.", "BoltzTraP2, band interpolation and Boltzmann transport (18 atoms, 9 bands, 367 irreducible k-points): 6 s on 4 vCPUs (AMD EPYC).", "Together these used 6.1 vCPU-hours."]}}